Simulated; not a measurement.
{"formula": "EuZn2P2", "space_group": "P-3m1", "property": "sound speeds, the Debye temperature, and rough estimates of the thermal conductivity", "method": {"name": "Christoffel's equation for sound, starting from the crystal as relaxed in optB86b-vdW", "program": "VASP 6.6.1", "run_in": "optB86b-vdW", "by_quantity": ["Debye temperature, longitudinal speed of sound, transverse speed of sound: optB86b-vdW, from the elastic constants"], "in_general": "The elastic constants, from strained cells in the ground state's own method, give the speeds and the Debye temperature. Cahill's model gives the conductivity of a glass, and Slack's formula a rough one for the crystal, with no scattering calculated and the anharmonicity guessed from Poisson's ratio. In our test on 51 measured crystals, with r²SCAN's elastic constants, Slack's was typically off by a factor of 2.6, either way. The ground state's own program gives the stresses. Our own scripts fit the elastic constants to them, and apply the published formulas."}, "values": {"longitudinal_sound_speed_of_a_polycrystal_in_km/s": 4.67, "shear_sound_speed_of_a_polycrystal_in_km/s": 2.68, "Debye_mean_of_the_sound_speeds_in_km/s": 2.96, "highest_sound_speed_in_any_direction_in_km/s": 4.98, "lowest_sound_speed_in_any_direction_in_km/s": 2.36, "acoustic_impedance_of_a_polycrystal_in_MRayl": 27.6, "Debye_temperature_from_the_elastic_constants_in_K": 328, "least_lattice_thermal_conductivity_at_300_K_by_Cahill's_model_in_W/(m_K)": 0.72, "lattice_thermal_conductivity_at_300_K_by_Slack's_formula_in_W/(m_K)": null}, "structure": {"cell": {"a": 4.056, "c": 6.792}, "sites": [["Eu", "1a", 0, 0, 0], ["Zn", "2d", "1/3", "2/3", 0.3641], ["P", "2d", "1/3", "2/3", 0.7348]], "relaxed_in": "optB86b-vdW", "starting_structure": "a calculated one from the Materials Project"}, "notes_on_the_results": {"notes": ["Sound, from the elastic constants by VASP's optB86b-vdW: in a polycrystal 4.67 km/s lengthwise and 2.68 in shear, from a bulk modulus of 72.1 GPa, a shear modulus of 42.5 GPa and a density of 5.91 g/cm³. Its acoustic impedance is 27.6 MRayl.", "The three waves' speeds in km/s are 4.89, 3.07 and 2.36 along a; 4.47, 2.53 and 2.53 along c. Over all directions they range from 2.36 to 4.98.", "Debye temperature: 328 K, from a mean speed of 2.96 km/s, which is over the single crystal's directions and weights the slowest waves most.", "Cahill's model gives 0.72 W/(m K) at 300 K for the conductivity that its lattice would have as a glass, which is roughly the least that it could have.", "In optB86b-vdW it is a metal, whose electrons carry and scatter heat, so Slack's estimate is left out."]}, "run_times": {"this_calculation": ["The learned potential PET-OMat, finite-difference Hessian to precondition DFT's relaxation, 5 runs (5 atoms): 11 to 12 s each on 4 vCPUs (AMD EPYC), summing to 56 s.", "VASP, optB86b-vdW relaxation in a fixed cell for the elastic constants, 5 runs (5 atoms, 2,890 k-points, spin-polarised): from 7.4 min (2 steps) to 77 min (3 steps) on 16 vCPUs (AMD EPYC), summing to 3.7 h.", "Together these used 59 vCPU-hours."]}}